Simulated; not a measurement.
{"formula": "Sr2NI", "space_group": "P6_3/mmc", "property": "relaxed structure and formation energy", "method": {"name": "r²SCAN+rVV10", "program": "dft"}, "notes": ["A learned potential took the relaxation's first steps, and DFT finished it. No distortion of lower symmetry was looked for, except any that an order of spins or orbitals brings, so the crystal may be unstable against one.", "The values with spin–orbit coupling rest on a further run, with no atom moved. All the others leave it out.", "The hull is built from a list of measured and predicted phases of these elements, in the same method. Most of those were relaxed by a learned potential and then loosely by DFT, which in a few left the potential's cell as it was.", "The formation energy is relative to fcc Sr (ferromagnetic in r²SCAN+rVV10, unlike the real metal; the moments lower that metal by about 8 meV per Sr atom), N₂ molecules and solid I₂.", "The gap in r²SCAN+rVV10 is typically 20 to 30% too narrow, by our tests."], "structure": {"cell": {"a": 3.994, "c": 15.401}, "sites": [["Sr", "4f", "1/3", "2/3", 0.5851], ["N", "2a", 0, 0, 0], ["I", "2c", "1/3", "2/3", 0.25]], "relaxed_in": "r²SCAN+rVV10", "before_relaxation": {"source": "a calculated one from the Open Quantum Materials Database", "space_group": "P6_3/mmc", "cell": {"a": 4.016, "c": 15.497}, "sites": [["Sr", "4f", "1/3", "2/3", 0.5852], ["N", "2a", 0, 0, 0], ["I", "2c", "1/3", "2/3", 0.25]]}}, "values": {"formation_energy_eV_per_atom": -1.351, "energy_above_hull_meV_per_atom": 0, "cohesive_energy_eV_per_atom": 3.88, "band_gap_eV": 2.3, "gap_is_direct": true, "least_direct_gap_eV": 2.3, "density_g_per_cm3": 4.94, "volume_Å3_per_atom": 26.59, "magnetic_order": "none", "formation_energy_with_spin_orbit_eV_per_atom": -1.343, "band_gap_with_spin_orbit_eV": 2.3, "least_direct_gap_with_spin_orbit_eV": 2.3, "dimensions_of_bonding": 3, "is_polar": false, "nearest_neighbours_Å": {"Sr–N": 2.65, "Sr–I": 3.43}, "neighbours": {"Sr": "3 N at 2.65 Å and 3 I at 3.43 Å [SrN₃I₃ octahedron, angles 71 to 98°]", "N": "6 Sr at 2.65 Å", "I": "6 Sr at 3.43 Å"}, "shortest_distances_of_other_pairs_Å": {"Sr–Sr": 3.49}, "lowest_mixture_of_other_formulas": [{"formula": "Sr4N2I", "space_group": "R-3m", "share_of_atoms": 0.525, "formation_energy_eV_per_atom": -1.071, "structure_is_from": "Alexandria"}, {"formula": "Sr3NI3", "space_group": "C2/m", "share_of_atoms": 0.35, "formation_energy_eV_per_atom": -1.603, "structure_is_from": "OQMD"}, {"formula": "Sr2N2I", "space_group": "C2/c", "share_of_atoms": 0.125, "formation_energy_eV_per_atom": -1.166, "structure_is_from": "Alexandria"}], "energy_above_that_mixture_meV_per_atom": -82}, "measured": ["Measured on Sr2IN (R-3m): volume 26.69 Å³/atom (150 K, diffraction).", "Measured on Sr2IN (R-3m): volume 26.83 Å³/atom (diffraction)."], "notes_on_the_results": {"notes": ["Through its 3 N and 3 I, Sr shares a face with 1 Sr, edges with 9 Sr, and corners with 9 Sr (Sr–N/I–Sr 141 to 180°).", "Another structure of this formula, a measured one (COD 2215222) in space group R-3m, lies 1 meV per atom above the crystal, which counts as a tie, and has nearly the same volume.", "The relaxed crystal is itself among the listed phases, one built by analogy with a form of Ca₂NI.", "No moments survive from a start with parallel spins.", "The band gap is direct, at M. The valence bands are as high at K, to within 0.01 eV."], "on_the_method": {"known_error": "On compounds with a large volume per atom in our tests, it missed measured formation enthalpies by 0.06 eV per atom and volumes by 1.7% on average. Its competing phases and elements may have used any of our builds. Put on one zero, their energies agreed within 0.13 meV per atom in nine of ten, but about one magnetic run in fifty ended in another state."}}, "run_times": {"relaxation_and_ground_state": ["The learned potential PET-MAD, first guess at the structure, which DFT may not use (8 atoms): 15 s on 4 vCPUs (AMD EPYC).", "r²SCAN+rVV10 single point, 3 runs (8 atoms): from 10 s (300 k-points) to 15 s (72 k-points, spin-polarised) on 4 vCPUs (Intel Xeon), summing to 35 s.", "r²SCAN+rVV10 relaxation (8 atoms, 72 k-points, 5 steps): 14 s on 4 vCPUs (Intel Xeon).", "r²SCAN+rVV10 single point with band energies, 2 runs (8 atoms, 72 k-points): 11 s (bands at 57 k-points) and 12 s (bands at 29 k-points) on 4 vCPUs (Intel Xeon).", "r²SCAN+rVV10+SOC single point with band energies (8 atoms, 50 k-points, bands at 7 k-points): 21 s on 4 vCPUs (Intel Xeon).", "Together these used 7.2 vCPU-minutes."]}}